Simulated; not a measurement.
{"step": "SiH3N(CH3)2* → N(CH3)2* + SiH3*", "covered_by": "CH3*, 12 in the cell, or 7.9 a nm²", "face": "TaSi₂(10-12)", "about": "Part of a network of reactions for the thermal atomic layer deposition of TaSi2 on itself. The slab was cut from the crystal at rev-vdW-DF2's lattice (a = 4.800, c = 6.586 Å), and is 7.6 Å thick, with its lowest 52% of atoms held and Si outermost. In rev-vdW-DF2 it had the lowest surface energy of 24 endings of 6 low-index faces that aren't polar, each in its smallest cell, at chemical potentials midway between those of the film's equilibria with its two neighbouring solids. In rev-vdW-DF2's tests of this slab with Cl, CO and an adatom, a finer k-mesh than the energies' moved an energy of adsorption by up to 0.009 eV (0.6%), a wider cell (where the site was the same) by 0.01 eV (0.7%), and more held layers by 0.06 eV (3.8%), where the percentages are of those energies' mean size.", "method": "Plane-wave PAW DFT in our DFT code. rev-vdW-DF2 made the structures and vibrations, from starts that learned potentials proposed, and r²SCAN+rVV10, optB88-vdW and RPBE are single points on those structures. optB88-vdW is close kin to rev-vdW-DF2, so their agreement shows little. RPBE has no dispersion, so it binds large fragments too weakly, to the slab and to each other. A star marks what is adsorbed. Energies are electronic, with no zero-point energy unless they say so. PET-MAD ran with D3 dispersion. The slab is Ta27Si60, with its lowest 45 atoms held, in a cell of 1.53 nm² by 25 Å, with a dipole correction. Its k-mesh is 2×2 shifted for structures and 3×3 shifted for energies, which are extrapolated from a Gaussian smearing of 0.2 eV. Each energy had a search for lower electronic states. rev-vdW-DF2's also tested for a magnet, and the other methods have spin only where it found one. In a bond or a structure the slab's atoms are marked (s) and the layer's (l), and z is from the slab's highest atom under the layer alone. Atoms count as bonded within 1.22 times the sum of their covalent radii plus 0.1 Å, and hollows of different stacking aren't told apart. Wavenumbers are with the slab held still, so by the reduced mass the stretch of a bond to one of its atoms is too low, by up to about half where that atom is much the lighter. The layer is held still too, so the stretch of a heavy atom's bond to one of its light atoms can be several times too low. The layer's copies are spectators, and whatever the equation names is added to them. Every structure has that same count, which stay whole on the slab but are arranged anew, and its energy is taken against the layer alone, as its own search arranged it, which needn't be the lowest way. What is added can squeeze the spectators into the rest of a small cell, which can cost more than on a wide face at this coverage. Only a metal atom that is added, bare or in a complex, may bond to spectators, and not if one of its ligands is their like. Any other bond to one counts as another species, and so as another step. Whether such a layer would form, or last at a process's temperature, isn't tested here. Each reactant and product is at its lowest found, in a cell of its own with the whole layer. But SiH3N(CH3)2* was sought by landing the free molecule, so a lower form may lie behind a barrier. A path may pass through such a form, and the values still count from the given one.", "the_layer_alone_in_rev-vdW-DF2": {"copies_by_their_bonds": {"C to 1 Si": 7, "C to 1 Si and 1 Ta; H to 1 Ta": 3, "C to 1 Ta": 2}, "it_rebuilds_the_face": "It moves atoms of the slab by up to about 1.1 Å."}, "search": "The learned potential PET-MAD began 18 scans and 40 guesses with the bonds half made, tried tops in 64 further arrangements of the spectators, and refined the lowest. DFT tried 2 of its lowest paths, and a lower one may exist. Moves between sites, of the spectators too, are taken to be faster than the step.", "known_errors": ["Against 15 barriers of small molecules on Ru, Rh, Ir and NiAl, derived from measurements (three are those of functionals that match molecular beams, one of them RPBE), the mean absolute error was 0.41 eV (46% of the mean size) in rev-vdW-DF2, 0.50 (55%) in r²SCAN+rVV10, 0.35 (39%) in optB88-vdW and 0.16 (18%) in RPBE. On average rev-vdW-DF2 put the 7 from the gas 0.56 eV (77%) too low, the 5 splittings on the surface 0.29 eV (31%) too low and the 3 recombinations 0.28 eV (22%) too high. In rev-vdW-DF2, 29 differences between them of over 0.2 eV (0.87 on average) were 58% off, and 86% had the right sign. So rev-vdW-DF2 missed our pass mark (0.2 eV and 25%, with differences under 50% off and 85% right in sign). RPBE met it. Trends between faces are barely tested. No measured case had a halogen, a precursor or a large ligand, or was on Mo or a silicide.", "That check is of clean faces. Among spectators only two values were checked, water's binding among O on Ru and CO's barrier to burning among O on Rh (with 0.44 of a layer, against the measured 0.5), and the mean absolute error was 0.18 eV (20% of the mean size) in rev-vdW-DF2, 0.33 (37%) in r²SCAN+rVV10, 0.18 (21%) in optB88-vdW and 0.27 (30%) in RPBE. These are too few for a pass.", "A lower arrangement may exist. A fragment that is no step's reactant has seldom had such a start.", "Of 161 random states and tops on covered faces, a search twice as long from another seed found one lower by over 0.1 eV for 29 (18%), by 1.12 eV at most, and only a higher one for 25. It found one for 1 of the 2 that had none.", "In 14 random cases with no spin in the narrower cells, VASP's r²SCAN+rVV10 gave the saddles' heights over their two ends within 0.008 eV of this program's on average (1.0% of their mean size), and 0.04 eV at worst."], "outcome": "The top is a saddle that was converged on DFT's forces, with a negative curvature along its mode. DFT relaxations from its two sides gave the structures before and after it. Those could stop at 0.05 eV/Å, so either may be a shelf and no true minimum.", "top_above_the_reactants_eV": {"covered": {"rev-vdW-DF2": 1.43, "r²SCAN+rVV10": 1.48, "optB88-vdW": 1.6, "RPBE": 2.73, "range": "1.30 eV, 72% of their mean size (0.17 eV without RPBE)"}, "clean": {"rev-vdW-DF2": 0.3, "r²SCAN+rVV10": 0.37, "optB88-vdW": 0.31, "RPBE": 0.34}}, "top_above_the_free_molecule_eV": {"covered": {"rev-vdW-DF2": 0.95, "r²SCAN+rVV10": 0.99, "optB88-vdW": 0.97, "RPBE": 2.91, "range": "1.96 eV, 135% of their mean size (0.04 eV without RPBE)", "signs": "agree"}, "clean": {"rev-vdW-DF2": -1.36, "r²SCAN+rVV10": -1.46, "optB88-vdW": -1.17, "RPBE": -0.17}}, "rise_of_the_top_from_the_clean_face_eV": {"rev-vdW-DF2": 2.3, "r²SCAN+rVV10": 2.45, "optB88-vdW": 2.14, "RPBE": 3.08, "range": "0.94 eV, 38% of their mean size (0.31 eV without RPBE)", "signs": "agree"}, "rates": {"about": "By transition-state theory, at kT/h over the highest in free energy of the top and the two sides, with no tunnelling, diffusion or count of equivalent paths. Where two fragments meet, a constant is per site, and is to be multiplied by both coverages. The adsorbate's atoms vibrate harmonically on a rigid slab, with imaginary modes and those under 50 cm⁻¹ raised to that, which understates the entropy of what is loosely bound. They leave out the layer's own vibrations and the entropy of its arrangements. The products apart have no energy here, so no rise to them is counted.", "°C": [200, 300, 400], "forward": {"rev-vdW-DF2_zero_point_change_to_the_top_eV": -0.02, "rev-vdW-DF2_prefactor_over_the_top_at_300_°C_per_s": "5.4e+09", "log10_rate_constant_per_s": {"rev-vdW-DF2": [-5.2, -2.6, -0.9], "r²SCAN+rVV10": [-5.7, -3.1, -1.2], "optB88-vdW": [-7.0, -4.1, -2.1], "RPBE": [-19.0, -14.1, -10.6], "range": [13.8, 11.5, 9.7], "range_without_RPBE": [1.8, 1.5, 1.2]}}, "from_the_gas": {"about": "Of an ideal gas that is trapped at every collision, and then either leaves or takes this step, on 15 sites a nm². It assumes a free way to where the path begins, which may be a ready hole in the layer, so the real chance may be orders of magnitude lower.", "collisions_per_site_and_s_at_10_Pa": [9300.0, 8500.0, 7800.0], "log10_chance_per_collision_if_the_way_in_is_free": {"rev-vdW-DF2": [-17.2, -15.3, -14.0], "r²SCAN+rVV10": [-17.6, -15.7, -14.3], "optB88-vdW": [-17.4, -15.5, -14.2], "RPBE": [-38.1, -32.6, -28.7], "range": [20.9, 17.3, 14.7], "range_without_RPBE": [0.4, 0.4, 0.3]}}}, "in_rev-vdW-DF2": {"apart": {"SiH3N(CH3)2*": "it lies clear of the slab", "SiH3*": "Si to 1 Si and 2 Ta; H to 1 Ta"}, "along_the_path": {"before": {"eV_against_the_top_on_the_structures_mesh": -0.41, "parting_N5–Si10_Å": 1.92, "bonded": "N to 1 Si; Si to 1 Si and 2 Ta; H to 1 Ta (×2)"}, "top": {"eV_against_the_top_on_the_structures_mesh": 0.0, "parting_N5–Si10_Å": 2.88, "bonded": "N to 1 Si; Si to 1 Si and 2 Ta; H to 1 Ta (×2)"}, "after": {"eV_against_the_top_on_the_structures_mesh": -0.06, "parting_N5–Si10_Å": 3.07, "bonded": "N to 1 Si; Si to 1 Si and 2 Ta; H to 1 Ta (×2)"}}, "at_the_top": {"bonds_to_the_slab_Å": {"N5–Si(s)": [1.81], "Si10–Si(s)": [2.4], "Si10–Ta(s)": [2.49, 2.54], "H11–Ta(s)": [1.84], "H13–Ta(s)": [1.86]}, "own_bonds_Å": {"C1–N5": 1.45, "N5–C6": 1.45, "Si10–H11": 1.76, "Si10–H12": 1.49, "Si10–H13": 1.75}, "bader_charge_e": -1.21, "bader_charges_e": {"C1": 0.33, "N5": -1.36, "C6": 0.34, "Si10": 1.1}, "work_function_eV": {"the_layer_alone": 3.86, "with_it": 3.58}, "wavenumbers_cm-1": "115 137 164 174 220 239 273 296 317 348 373 499 536 587 653 764 876 940 998 1039 1070 1112 1151 1228 1380 1403 1421 1434 1440 1457 1624 1693 2161 2859 2867 2891 2898 3025 3072", "to_the_nearest_spectators_Å": ["H3–H(l) 1.94", "H9–H(l) 2.14", "N5–H(l) 2.28"], "structure_Å": "C1 0.00 0.00 2.73; H2 0.88 -0.20 3.38; H3 0.24 0.84 2.07; H4 -0.84 0.29 3.40; N5 -0.35 -1.17 1.95; C6 -0.63 -2.29 2.82; H7 -1.41 -2.03 3.56; H8 0.28 -2.56 3.40; H9 -0.95 -3.16 2.26; Si10 -2.89 -1.48 0.62; H11 -2.16 -3.08 0.79; H12 -3.10 -1.35 2.09; H13 -3.53 0.11 0.28; Si(s) -0.58 -0.99 0.16; Ta(s) -3.36 -0.31 -1.52; Ta(s) -1.92 -3.14 -1.03; H(l) 1.09 2.59 2.08; H(l) 0.56 -4.67 2.33; H(l) 1.47 -0.55 0.72"}}, "notes": ["SiH3N(CH3)2* is bound differently on the clean face (N to 1 Si; Si to 1 Si and 2 Ta; H to 1 Ta (×2)), so the two faces' values are of unlike states.", "In RPBE the reactant lies above the free molecule at this structure, so barriers and rates from that state mean little there."], "doubts": ["Some of these results are doubtful; see the notes after them."], "notes_on_the_results": {"doubts": ["SiH3N(CH3)2*, with the layer, moves an atom of the slab by about 1.1 Å, so it doesn't simply lie on the face as that was cut.", "In rev-vdW-DF2 1 of 5 starts of SiH3N(CH3)2* didn't stay as they were. The lowest of those moved an atom of the surface by 1.8 Å, 0.92 eV above the given state.", "On PET-MAD 18 of 112 starts of SiH3N(CH3)2* broke up, so it may split where it reaches the slab, as most of those starts put it in a ready hole in the layer. Its state is only the lowest that stayed whole.", "In rev-vdW-DF2 1 of 3 starts of SiH3N(CH3)2* on the clean face didn't stay as they were. The lowest of those became SiH2N(CH3)2* + H*, 0.13 eV above the given state, which may be short-lived.", "SiH3*, with the layer, moves an atom of the slab by about 1.74 Å, so it doesn't simply lie on the face as that was cut.", "On a rigid slab the saddle has no imaginary mode, so its lowest one is left out of the rates.", "The top, with the layer, moves an atom of the slab by about 1.71 Å, so it doesn't simply lie on the face as that was cut."]}, "run_times": ["a search for a fragment's layers with the learned potential PET-MAD (167 atoms): 6,184 s on 16 vCPUs (AMD EPYC).", "anneals by molecular dynamics, and relaxations with a learned potential, and not DFT (135 atoms): 141 s on one shared H100.", "relaxations with a learned potential, and not DFT (135 atoms): 2 s on one shared H100.", "rev-vdW-DF2 relaxation of a slab in our DFT code, 5 runs (135 atoms): 178 to 352 s each on 16 vCPUs (AMD EPYC).", "rev-vdW-DF2 single point on a slab in our DFT code, with a search for lower electronic states, 3 runs (135 to 148 atoms): 43 to 929 s each on 16 vCPUs (AMD EPYC, Intel Xeon).", "a search for a fragment's poses with the learned potential PET-MAD (100 atoms): 940 s on 16 vCPUs (AMD EPYC).", "a search for a step's saddles with the learned potential PET-MAD, 2 runs (100 to 148 atoms): 526 to 3,175 s each on 16 vCPUs (AMD EPYC, Intel Xeon).", "a search for a fragment's poses among spectators with the learned potential PET-MAD (148 atoms): 2,879 s on 16 vCPUs (Intel Xeon).", "rev-vdW-DF2 search for a saddle and its ends in our DFT code, with the learned potential PET-MAD choosing the steps (148 atoms): 2,130 s on 16 vCPUs (Intel Xeon).", "r²SCAN+rVV10 single point on a slab in our DFT code, with a search for lower electronic states, 2 runs (135 to 148 atoms): 309 to 434 s each on 16 vCPUs (AMD EPYC, Intel Xeon).", "optB88-vdW single point on a slab in our DFT code, with a search for lower electronic states, 2 runs (135 to 148 atoms): 101 to 128 s each on 16 vCPUs (AMD EPYC).", "RPBE single point on a slab in our DFT code, with a search for lower electronic states, 2 runs (135 to 148 atoms): 108 to 123 s each on 16 vCPUs (AMD EPYC, Intel Xeon).", "rev-vdW-DF2 force constants of an adsorbate by finite differences in our DFT code, 3 runs (148 atoms): 554 to 1,397 s each on 16 vCPUs (AMD EPYC, Intel Xeon)."]}